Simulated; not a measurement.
{"material": "amorphous Hf₈₅Mg₁₀La₅ oxide", "nominal_atomic_percent": {"Hf": 29.57, "La": 1.74, "Mg": 3.48, "O": 65.22}, "how_its_cells_were_made": "The learned potential PET-MAD-S 1.6 cooled 6 melts of about 100 atoms (starting temperature 4200 to 4500 K) at 93 to 98 K/ps, with its pressure corrected to DFT's, to 45% of their starting temperature, and then to 300 K in a few ps. VASP, in r²SCAN+rVV10 without spin, then relaxed each glass's atoms and volume at 0 K. Springs kept the hot anions from pairing. So fast a quench leaves more disorder than a real glass has, and the composition may really crystallise or unmix.", "cells": 6, "density": {"method": "The volume that VASP's r²SCAN+rVV10 gave after the learned potential's quench.", "known_error": "It was 4% from the measured density (root mean square) in 45 oxide glasses and dense films.", "g_per_cm3": 8.96}, "thermal_conductivity": {"method": "Calculated by the harmonic theory of Allen and Feldman, in r²SCAN+rVV10 without spin, by our plane-wave PAW DFT code. That relaxed each cell's atoms again at its volume, to 0.003 eV/Å, and found its force constants by perturbation theory, at 500 eV and Γ. They were interpolated to 4×4×4 wavevectors, with the long-ranged forces of the Born charges. A mode's diffusivity sums its couplings to the others by the heat flux, and we gave that sum's delta function a Gaussian's standard deviation of 1.1 to 1.2 meV, which is four spacings of the lower half of the modes. The modes have Bose–Einstein statistics, and the structure is frozen at every temperature. Anharmonicity, the long free paths of sound waves, any electrons' heat and a film's interfaces are left out.", "known_error": "It usually reads low, and it failed its check on films. For about 55 bulk oxide glasses at room temperature, it gave a median 0.8 of the measured value, and 0.65 to 1.1 for eight in ten. About a quarter of those were measured as diffusivities, which we multiplied by our own heat capacities. For 19 oxide and nitride films the median was 0.8 too, but that range was 0.5 to 1.6, and it predicted the changes between one laboratory's films no better than assuming none. In–Zn and In–Ga–Zn oxides read 0.45 to 0.75, and no oxide of Hf or Zr could be checked. Other temperatures are nearly unchecked, and the cold values can be much lower still, as Si₃N₄'s was at 100 K.", "numerical_tests": "In tests on three to fourteen oxide cells each, other k-points, a higher cutoff or HSE06 moved the value at 300 K by under 2%. Twice the atoms moved Al₂O₃'s by 2%, and SiO₂'s by −1 ± 8%. VASP's force constants, with our own sum, agreed within 3% in two cells.", "cautions": ["Some of these results are doubtful; see the notes after them."], "at_300_k_w_per_m_k": 0.843, "its_standard_error_over_the_cells": 0.02, "by_cell_at_300_k_w_per_m_k": {"1": 0.917, "2": 0.853, "3": 0.813, "4": 0.838, "5": 0.842, "6": 0.799}, "thermal_diffusivity_at_300_k_mm2_per_s": 0.329, "by_temperature_w_per_m_k": {"100 K": 0.41, "150 K": 0.569, "200 K": 0.691, "250 K": 0.78, "300 K": 0.843, "400 K": 0.923, "500 K": 0.966, "600 K": 0.992}, "notes_on_the_results": {"cautions": ["In cell 4, some interpolated modes away from Γ are imaginary, and are left out."]}}, "minimum_thermal_conductivity": {"method": "Cahill and Pohl's formula, for comparison, with the speeds of sound from Voigt's averages of VASP's r²SCAN+rVV10 elastic constants. For those a learned potential proposed how the ions follow a strain.", "known_error": "For about 75 oxides and nitrides, the value at 300 K was a median 1.0 times the measured one, and 0.7 to 1.6 for eight in ten. Such cells' Young's moduli average about a fifth under the measured ones, so the speeds are probably a tenth low.", "longitudinal_and_transverse_speeds_km_per_s": [4.78, 2.42], "at_300_k_w_per_m_k": 0.9, "at_high_temperature_w_per_m_k": 1.0}, "thermodynamics": {"method": "Our harmonic sums over the same r²SCAN+rVV10 modes of our DFT code, at constant volume.", "known_error": "They weren't checked against measurements. They leave out anharmonicity, expansion, the glass transition and the configurational entropy.", "heat_capacity_j_per_g_k": {"100 K": 0.12, "150 K": 0.179, "200 K": 0.226, "250 K": 0.26, "300 K": 0.286, "400 K": 0.318, "500 K": 0.336, "600 K": 0.347}, "vibrational_entropy_at_300_k_j_per_k_and_mole_of_atoms": 20.4, "zero_point_energy_mev_per_atom": 66.9}, "vibrations": {"method": "Our sums over the same harmonic r²SCAN+rVV10 modes and Allen–Feldman diffusivities of our DFT code, with the cells pooled. A participation ratio is 1 where all atoms share a mode's energy equally.", "known_error": "They weren't checked against measurements. In four cells of various glasses, VASP's wavenumbers agreed within about 5 cm⁻¹ (root mean square). So small a cell describes the lowest band poorly, and overstates a localised mode's participation ratio.", "columns": ["per cent of the modes", "their mean diffusivity in mm²/s", "per cent of the conductivity at 300 K", "their mean participation ratio at Γ", "per cent of the infrared intensity at Γ, by the Born charges of every cell"], "by_wavenumber_per_cm": {"0 to 50": [1.8, 0.8, 5.7, 0.19, 0.2], "50 to 100": [8.5, 0.454, 15.2, 0.23, 1.0], "100 to 150": [10.2, 0.381, 15.0, 0.26, 1.5], "150 to 200": [8.9, 0.322, 10.7, 0.32, 3.7], "200 to 250": [7.9, 0.247, 7.1, 0.34, 7.1], "250 to 300": [6.9, 0.266, 6.3, 0.34, 11.0], "300 to 350": [6.8, 0.289, 6.5, 0.32, 16.2], "350 to 400": [6.7, 0.307, 6.3, 0.33, 15.7], "400 to 450": [7.3, 0.316, 6.6, 0.35, 13.0], "450 to 500": [7.2, 0.321, 6.0, 0.33, 10.6], "500 to 550": [6.9, 0.296, 4.9, 0.32, 7.4], "550 to 600": [6.1, 0.284, 3.8, 0.3, 4.8], "600 to 650": [4.1, 0.274, 2.2, 0.28, 2.9], "650 to 700": [3.7, 0.272, 1.8, 0.27, 1.6], "700 to 750": [3.4, 0.213, 1.2, 0.23, 1.4], "750 to 800": [2.6, 0.124, 0.5, 0.14, 1.1], "800 to 850": [0.8, 0.072, 0.1, 0.05, 0.7], "850 to 900": [0.2, 0.042, 0.0, 0.03, 0.3]}}, "dielectric_response": {"method": "Perturbation theory in r²SCAN+rVV10 by our DFT code, on a shifted 2×2×2 mesh, with the ions' part from the harmonic modes at Γ. One soft mode can dominate that part in a cell, so these are medians over every cell.", "known_error": "These weren't themselves checked against measurements. In 356 oxide cells both constants were a median 2% above those of a method in VASP, whose static constant erred by about 25% against measured oxides. That one was 1.6 to 1.8 times too high for five of nine films with much La or Zr, and only 0.4 to 0.6 of the four highest measured constants, those of Nb₂O₅, SrTa₂O₆, LaLuO₃ and a bismuth borate.", "electronic_dielectric_constant": 4.29, "static_dielectric_constant": 20.8, "mean_born_charges_e": {"Hf": 4.94, "La": 4.32, "Mg": 2.19, "O": -2.47}}, "run_times": ["r²SCAN+rVV10 relaxation, perturbation theory with a field and Allen–Feldman sums in our DFT code, 6 runs (98 to 101 atoms): 790 to 918 s each on 16 vCPUs (AMD EPYC)."]}